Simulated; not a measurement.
{"formula": "Sr2PbNiO5", "space_group": "Cmc2_1", "property": "refractive index and optical absorption", "method": {"name": "r²SCAN+U by independent particles, moved to HSE06's gap, without excitons, local fields, phonons or spin–orbit coupling", "program": "dft", "known_error": "We have no test on magnets, and in our tests on 54 other crystals with direct gaps over 1.2 eV, it missed the refractive index measured below the gap by 3% on average."}, "notes": ["In a magnet one shift for all transitions is crude, and those within an ion's own shell, which colour many such crystals, are missing. If p, d or f levels of Pb form a band edge, spin–orbit coupling mixes them, which can brighten a weak or forbidden transition, though not one that parity forbids, and can shrink the spread between polarisations.", "The onsets share the error of HSE06's gap. In our tests on 44 magnetic insulators of 3d metals, HSE06 missed the measured gap, mostly an edge of absorption, by 0.7 eV on average, and was usually too wide.", "The remaining notes are on the crystal's structure and ground state.", "In our tests on oxides of divalent Mn or Ni, the gap in r²SCAN with a U was mostly too narrow, by up to 1.8 eV.", "r²SCAN+U can choose the wrong magnetic order, or give one to a crystal that really has none."], "caution": "Some of these results are doubtful; see the notes after them.", "values": {"refractive_index_at_long_wavelengths": 2.13, "electronic_permittivity": 4.52, "refractive_index_at_589_nm": 2.24, "refractive_index_at_589_nm_by_polarisation": {"along a": 2.2, "along b": 2.41, "along c": 2.11}, "birefringence_at_long_wavelengths": 0.16, "birefringence_at_589_nm": 0.3, "abbe_number": null, "onset_of_direct_absorption_at_1_per_μm_eV": 1.82, "onset_above_band_gap_eV": 0.24, "onset_of_direct_absorption_at_10_per_μm_eV": 3.34, "direct_absorption_at_589_nm_per_μm": 1.3, "efficiency_of_an_ideal_solar_cell_0.5_μm_thick_by_direct_absorption_percent": 22.3}, "structure": {"cell": {"a": 3.39, "b": 13.767, "c": 11.051}, "sites": [["Sr", "4a", 0, 0.0894, 0], ["Sr", "4a", 0, 0.138, 0.3651], ["Pb", "4a", 0, 0.2134, 0.649], ["Ni", "4a", 0, 0.465, 0.2307], ["O", "4a", 0, 0.058, 0.6324], ["O", "4a", 0, 0.2737, 0.0137], ["O", "4a", 0, 0.3164, 0.277], ["O", "4a", 0, 0.3674, 0.679], ["O", "4a", 0, 0.4917, 0.8938]], "relaxed_in": "r²SCAN+U (U = 2.4 eV on Ni)", "starting_structure": "a calculated one from the Alexandria database"}, "ground_state": {"method": "r²SCAN+U", "program": "dft", "energy_above_hull_meV_per_atom": 98, "magnetic_order": "antiferromagnetic"}, "notes_on_the_results": {"notes": ["Every transition is moved up by 0.73 eV, which makes the least direct gap 1.59 eV, as in HSE06. That is also its band gap, to within 0.02 eV.", "The transition across r²SCAN+U's least direct gap is weak: its Kane energy 2|p|²/m is 0.19 eV, as a mean over polarisations (0.00 along a, 0.00 along b and 0.58 along c). The first transition at that point whose mean Kane energy is 1 eV or more lies 1.63 eV higher.", "Some polarisation reaches 1 per μm at 1.61 eV, and at 2.48 eV all of them do, a spread of 0.87 eV. By axis, it is first reached at 2.48 eV along a, 2.04 eV along b and 1.61 eV along c.", "Up to 9 eV, the mean ε₂, smoothed by 0.1 eV, has peaks of 2.8 at 4.8 eV, 2.6 at 5.6 eV and 3.8 at 7.5 eV.", "Light of 589 nm lies above the direct gap, so the index there is the real part of a complex one, which we haven't tested and which can change fast with the wavelength. The mean index rises by 0.0842 from 656 to 486 nm, for an Abbe number of 14.8, which doesn't count, since the crystal absorbs at or near those wavelengths.", "Sunlight (AM1.5G) offers 26.1 mA/cm² above the band gap of 1.58 eV, of which a film 500 nm thick on a mirror, with no reflection at its front, absorbs 19.0. With only the radiative loss of a perfect absorber with that gap, a film's efficiency would be 22.3%."]}, "run_times": {"this_property": ["HSE06 single point with band energies (36 atoms, 12 k-points, bands at 6 k-points, spin-polarised): 3.1 min on 16 vCPUs (Intel Xeon).", "r²SCAN+U single point with independent-particle optics (36 atoms, 96 k-points, 334 bands, k·p interpolation between the k-points, spin-polarised): 8.9 min on 16 vCPUs (Intel Xeon).", "r²SCAN+U single point with independent-particle optics (36 atoms, 96 k-points, 1 k-point for the optics, 107 empty bands, spin-polarised): 3.9 min on 16 vCPUs (Intel Xeon).", "Together these used 4.3 vCPU-hours."]}}